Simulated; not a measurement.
{"formula": "Ti2AuN", "space_group": "Cmcm", "property": "orbital make-up of the electronic states", "method": {"name": "r²SCAN, with Löwdin's projections of the states", "program": "our DFT code", "known_error": "In our tests on 61 crystals, our DFT code and VASP agreed within 0.05 eV on a centre and 1 point on a share nine times in ten, but another choice of orbitals often changes a share by 10 to 60% of itself, and typically moves a centre by 0.1 eV, or by 0.3 for an early metal's d and 0.7 for a metal's p."}, "notes": ["Our DFT code projects the states on free atoms' orbitals, made orthogonal by Löwdin's method, and our own script averages over energy, so counts and shares are approximate.", "A shell's centre is the mean energy of the middle 80% of its filled states, over all its element's atoms, and its marks are the means around their 10% and 90% points. Its count includes its share of the bonds, so a formally empty shell has one too.", "What a shell has below the lowest energy that is counted, as in the 2s bands of N, O and F, is left out, so its count can be short.", "Energies are from the Fermi level, and states are counted down to −12 eV. A shell may have gaps between its marks, so its centre is a mean and needn't be a level. Weight in a distant band can pull a mark far out, and the centre too.", "Densities of states are of both spins, and are converged to about 5%, except beside narrow peaks and in dips. Those at the Fermi level are averaged over about 0.1 eV, so beside a steep edge they take in its tail.", "The rest of the states lies in shells that aren't named, such as most elements' outer s, or in no orbital, as between the atoms. Most metals' empty p shells aren't projected on, so their neighbours' counts and shares take in part of that weight.", "These states are calculated without spin–orbit coupling, which would split Au 5d."], "values": {"filled_shells": {"Ti 3d": {"electrons_per_atom": 2.7, "centre_eV": -2.63, "lower_mark_eV": -6.2, "upper_mark_eV": -0.4}, "Au 5d": {"electrons_per_atom": 9.6, "centre_eV": -5.05, "lower_mark_eV": -6.5, "upper_mark_eV": -3.4}, "N 2p": {"electrons_per_atom": 4.1, "centre_eV": -5.56, "lower_mark_eV": -6.9, "upper_mark_eV": -4.3}}, "states_at_the_fermi_level_per_eV_per_atom": 0.36, "mean_states_per_eV_per_atom_in_ranges_from_the_fermi_level": {"−1.5 to 0 eV": 0.61, "−0.3 to 0 eV": 0.38, "0 to 0.3 eV": 0.45, "0 to 1.5 eV": 0.71}, "shares_at_the_fermi_level_percent": {"Ti 3d": 75, "Au 5d": 6, "N 2p": 2, "the rest": 16}, "states_at_the_fermi_level_per_eV_per_atom_of_its_element": {"Ti 3d": 0.54, "Au 5d": 0.086, "N 2p": 0.034}}, "structure": {"cell": {"a": 2.998, "b": 16.557, "c": 4.278}, "sites": [["Ti", "4c", 0, 0.1143, 0.25], ["Ti", "4c", 0, 0.2851, 0.25], ["Au", "4c", 0, 0.45, 0.25], ["N", "4c", 0, 0.7003, 0.25]], "relaxed_in": "r²SCAN", "starting_structure": "a calculated one from the Alexandria database"}, "ground_state": {"method": "r²SCAN", "program": "our DFT code", "energy_above_hull_meV_per_atom": 0, "magnetic_order": "none"}, "notes_on_the_results": {"notes": ["Within 1.5 eV of the Fermi level the density of states, per eV and atom and averaged over about 0.1 eV, is highest (0.96) at +1.45 eV. Within 1.5 eV of the Fermi level it is lowest (0.35) at +0.05 eV."]}, "run_times": {"this_property": ["Our DFT code, r²SCAN single point with density of states (8 atoms, 1,152 k-points, 7,260-point k-mesh for the density of states): 35 s on 16 vCPUs (AMD EPYC)."]}}